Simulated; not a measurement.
{"formula": "La2Co9Al", "space_group": "Cmmm", "property": "band gap", "method": {"name": "HSE06, without phonons or spin–orbit coupling", "program": "dft", "known_error": "In our tests HSE06 closed several narrow gaps, of up to 0.3 eV, and an optical one of 0.75 eV. A zero can also be false where the real crystal has a lower symmetry."}, "notes": ["The remaining notes are on the crystal's structure and ground state.", "r²SCAN puts the magnetic metals Cr, Fe and Co too low in energy beside many of their compounds, so one that has been made can seem unstable, most of all where that element is among its competing phases.", "r²SCAN can give a metal moments that are too large, or that the real one lacks, and can choose the wrong order."], "values": {"band_gap_eV": 0.0}, "structure": {"cell": {"a": 4.984, "b": 9.17, "c": 7.923}, "sites": [["La", "4k", 0, 0, 0.2354], ["Co", "2b", 0.5, 0, 0], ["Co", "4e", 0.25, 0.25, 0], ["Co", "4f", 0.25, 0.25, 0.5], ["Co", "8n", 0, 0.3058, 0.2482], ["Al", "2c", 0.5, 0, 0.5]], "relaxed_in": "r²SCAN", "starting_structure": "a guess, made by putting other elements into another crystal's structure, and relaxing or resizing it with learned potentials"}, "ground_state": {"method": "r²SCAN", "program": "dft", "energy_above_hull_meV_per_atom": 84, "band_gap_eV": 0.0, "magnetic_order": "ferromagnetic"}, "notes_on_the_results": {"notes": ["Neither spin has a gap at the Fermi level in HSE06."]}, "run_times": {"this_property": ["HSE06 single point with band energies (12 atoms, 108 k-points, bands at 15 k-points, spin-polarised): 22 min on 16 vCPUs (AMD EPYC).", "HSE06 single point (12 atoms, 108 k-points, spin-polarised): 7.2 min on 16 vCPUs (AMD EPYC).", "Together these used 7.7 vCPU-hours."]}}